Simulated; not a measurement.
{"formula": "Li2Pd2Cd2InSn", "space_group": "P-4m2", "property": "Bader charges", "method": {"name": "r²SCAN, with Bader's analysis of the density", "program": "our DFT code", "known_error": "In our tests on over 100 crystals, our DFT code's and VASP's mean charges of an element differed by 0.01 e in the median, and by about 0.3 e at most, in perchlorates, where our DFT code's match a calculation with all the electrons."}, "notes": ["Sites are numbered by element in the order of the structure's list, and are given only where an element's atoms differ by 0.05 e or more.", "A Bader charge is not an oxidation state: in a salt it's usually smaller, and in an alloy it also counts how the atoms share the space.", "Our own script averages the atoms' charges, and gives any maximum of the density on a bond between two like atoms of a non-metal or metalloid to those atoms.", "Electrons between the atoms, as in an electride, count as an atom's unless the density has a maximum there.", "The values leave out spin–orbit coupling."], "values": {"mean_charges_e": {"Li": 0.86, "Pd": -0.87, "Cd": 0.06, "In": 0.03, "Sn": -0.12}, "charges_of_unlike_sites_e": {"Cd1": 0.03, "Cd2": 0.08}, "mean_basin_volumes_Å3": {"Li": 3.5, "Pd": 21.6, "Cd": 20.5, "In": 22.8, "Sn": 24.5}}, "structure": {"cell": {"a": 4.623, "c": 6.482}, "sites": [["Li", "2g", 0, 0.5, 0.2494], ["Pd", "2g", 0, 0.5, 0.7463], ["Cd", "1a", 0, 0, 0], ["Cd", "1c", 0.5, 0.5, 0.5], ["In", "1b", 0.5, 0.5, 0], ["Sn", "1d", 0, 0, 0.5]], "relaxed_in": "r²SCAN", "starting_structure": "a calculated one from the Open Quantum Materials Database"}, "ground_state": {"method": "r²SCAN", "program": "our DFT code", "energy_above_hull_meV_per_atom": 0, "magnetic_order": "none"}, "run_times": {"this_property": ["Our DFT code, r²SCAN single point with Bader charges (8 atoms, 640 k-points): 47 s on 4 vCPUs (Intel Xeon)."]}}